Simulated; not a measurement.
{"formula": "SrGeO3", "space_group": "Pm-3m", "property": "elastic stiffness", "method": {"name": "r²SCAN, from the stresses under strains of about 1% with the atoms relaxed, at 0 K", "program": "dft", "known_error": "In our tests of r²SCAN on semiconductors and insulators without moments, the bulk modulus was typically 6% from the measured one (167 crystals), and the shear modulus 4%, mostly too high (57)."}, "notes": ["The constants are the independent ones, in Voigt's notation.", "The first three moduli are a polycrystal's, as Hill's means of Reuss's and Voigt's bounds, and they give the sound speeds and the Debye temperature. The hydrostatic bulk modulus is a single crystal's, in the limit of zero pressure. The minimum conductivity is Cahill's estimate of what vibrations alone would carry in the same solid fully disordered, at high temperature, and isn't the crystal's.", "An elastically stable crystal can still have unstable vibrations.", "The remaining notes are on the crystal's structure and ground state.", "The measured crystal that matches it was made under high pressure, and may be only metastable at normal pressure.", "A real form can lie above another if it is made at high pressure or temperature. DFT can also misrank two forms, as r²SCAN puts rutile above anatase, and hcp Co above bcc."], "caution": "The crystal's structure or ground state is in some doubt; see the notes after the results.", "values": {"bulk_modulus_GPa": 193, "shear_modulus_GPa": 136, "young_modulus_GPa": 331, "poisson_ratio": 0.21, "elastically_stable": true, "elastic_constants_GPa": {"C11": 332, "C12": 123, "C44": 163}, "density_g_per_cm3": 6.29, "hydrostatic_bulk_modulus_GPa": 193, "bulk_modulus_bounds_GPa": [193, 193], "shear_modulus_bounds_GPa": [133, 140], "universal_anisotropy_index": 0.25, "bulk_over_shear_modulus": 1.41, "young_moduli_along_x_y_z_GPa": [265, 265, 265], "linear_compressibilities_along_x_y_z_per_TPa": [1.73, 1.73, 1.73], "longitudinal_sound_speed_km_per_s": 7.72, "transverse_sound_speed_km_per_s": 4.66, "mean_sound_speed_km_per_s": 5.15, "debye_temperature_K": 689, "minimum_lattice_thermal_conductivity_W_per_m_K": 1.9}, "measured": ["Measured: bulk modulus 194 GPa (powder X-ray diffraction in a diamond anvil cell).", "Measured on SrGeO3 (triclinic, P-1): density 4.47 g/cm³ (direct density measurement)."], "structure": {"cell": {"a": 3.803}, "sites": [["Sr", "1a", 0, 0, 0], ["Ge", "1b", 0.5, 0.5, 0.5], ["O", "3c", 0, 0.5, 0.5]], "relaxed_in": "r²SCAN", "starting_structure": "a measured one from the Crystallography Open Database"}, "ground_state": {"method": "r²SCAN", "program": "dft", "energy_above_hull_meV_per_atom": 84, "magnetic_order": "none"}, "notes_on_the_results": {"notes": ["The remaining notes are on the crystal's structure and ground state.", "The crystal lies 84 meV per atom above another structure of this formula, a measured one (COD 1530475) in space group P-1.", "At its size, the gap in r²SCAN is typically 20 to 40% too narrow, by our tests, and can be under half the real one."]}, "run_times": {"this_property": ["r²SCAN relaxation in a fixed cell for the elastic constants, 2 runs (5 atoms, 11×11×11 k-mesh, 1 step): 6 to 7 s each on 16 vCPUs (AMD EPYC)."]}}